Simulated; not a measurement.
{"formula": "Sc2ON", "space_group": "R-3m", "property": "relaxed structure and formation energy", "method": {"name": "r²SCAN", "program": "dft", "known_error": "On compounds other than oxides and halides in our tests, it missed measured formation enthalpies by 0.06 eV per atom and volumes by 1.6% on average. Its competing phases and elements may have used any of our builds. Put on one zero, their energies agreed within 0.13 meV per atom in nine of ten, but about one magnetic run in fifty ended in another state."}, "notes": ["A learned potential took the relaxation's first steps, and DFT finished it. No distortion of lower symmetry was looked for, except any that an order of spins or orbitals brings, so the crystal may be unstable against one.", "The hull is built from a list of measured and predicted phases of these elements, in the same method. Most of those were relaxed by a learned potential and then loosely by DFT, which in a few left the potential's cell as it was.", "In our tests the cohesive energies of 22 transition metals missed by 0.4 eV per atom on average, and a compound carries its elements' errors in proportion.", "The states at the Fermi level are averaged over about 0.1 eV.", "The formation energy is relative to hcp Sc (ferromagnetic in r²SCAN, unlike the real metal; the moments lower that metal by about 40 meV per Sc atom), O₂ molecules and N₂ molecules."], "structure": {"cell": {"a": 3.156, "c": 15.545}, "sites": [["Sc", "6c", 0, 0, 0.2461], ["O", "3a", 0, 0, 0], ["N", "3b", 0, 0, 0.5]], "relaxed_in": "r²SCAN", "before_relaxation": {"source": "a guess, made by putting other elements into another crystal's structure, and relaxing or resizing it with learned potentials", "space_group": "R-3m", "cell": {"a": 3.151, "c": 15.505}, "sites": [["Sc", "6c", 0, 0, 0.2461], ["O", "3a", 0, 0, 0], ["N", "3b", 0, 0, 0.5]]}}, "values": {"formation_energy_eV_per_atom": -2.767, "energy_above_hull_meV_per_atom": 0, "cohesive_energy_eV_per_atom": 6.69, "band_gap_eV": 0.0, "states_at_fermi_level_per_eV_per_atom": 0.27, "unenhanced_sommerfeld_coefficient_mJ_per_K2_per_mol_of_atoms": 0.64, "density_g_per_cm3": 4.46, "volume_Å3_per_atom": 11.17, "magnetic_order": "none", "dimensions_of_bonding": 3, "is_polar": false, "nearest_neighbours_Å": {"Sc–N": 2.2, "Sc–O": 2.27}, "neighbours": {"Sc": "3 N at 2.20 Å and 3 O at 2.27 Å [ScN₃O₃ octahedron]", "O": "6 Sc at 2.27 Å", "N": "6 Sc at 2.20 Å"}, "shortest_distances_of_other_pairs_Å": {"Sc–Sc": 3.07}, "lowest_mixture_of_other_formulas": [{"formula": "Sc8O3N5", "space_group": "R-3m", "share_of_atoms": 0.8, "formation_energy_eV_per_atom": -2.645, "structure_is_by_analogy": true}, {"formula": "Sc2O3", "space_group": "Ia-3", "share_of_atoms": 0.167, "formation_energy_eV_per_atom": -3.857, "structure_is_from": "the Materials Project"}, {"formula": "Sc", "share_of_atoms": 0.033}], "energy_above_that_mixture_meV_per_atom": -8}, "notes_on_the_results": {"notes": ["Through its 3 O and 3 N, Sc shares edges with 12 Sc, and corners with 6 Sc (Sc–N/O–Sc 180°).", "Another structure of this formula, one from Alexandria in space group C2/c, lies 2 meV per atom above the crystal, which counts as a tie, and has nearly the same volume.", "The relaxed crystal is itself among the listed phases, one built by analogy with a form of Sc₂CO.", "No lower state came from starting with parallel spins."]}, "run_times": {"relaxation_and_ground_state": ["The learned potential PET-MAD, first guess at the structure, which DFT may not use (4 atoms): 13 s on 4 vCPUs (AMD EPYC).", "r²SCAN single point, 4 runs (4 atoms): from 3 s (196 k-points, spin-polarised) to 5 s (864 k-points, spin-polarised, light settings) on 4 vCPUs (AMD EPYC), summing to 15 s.", "r²SCAN relaxation (4 atoms, 864 k-points, 5 steps): 7 s on 4 vCPUs (AMD EPYC).", "r²SCAN relaxation (4 atoms, 5,324 k-points, 5 steps): 10 s on 16 vCPUs (AMD EPYC).", "r²SCAN single point with band energies (4 atoms, 1,323 k-points, bands at 522 k-points): 5 s on 4 vCPUs (AMD EPYC).", "Together these used 5.3 vCPU-minutes."]}}